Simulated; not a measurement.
{"formula": "TlSO3F", "space_group": "Pnma", "property": "Bader charges", "method": {"name": "r²SCAN, with Bader's analysis of the density", "program": "our DFT code", "known_error": "In our tests on over 100 crystals, our DFT code's and VASP's mean charges of an element differed by 0.01 e in the median, and by about 0.3 e at most, in perchlorates, where our DFT code's match a calculation with all the electrons."}, "notes": ["A Bader charge is not an oxidation state: in a salt it's usually smaller, and in an alloy it also counts how the atoms share the space.", "Our own script averages the atoms' charges, and gives any maximum of the density on a bond between two like atoms of a non-metal or metalloid to those atoms.", "The values leave out spin–orbit coupling.", "The remaining notes are on the crystal's structure and ground state.", "The gap in r²SCAN is typically 20 to 30% too narrow, by our tests.", "With spin–orbit coupling a gap in r²SCAN is usually too narrow, so it needn't be nearer the real one than the gap without."], "values": {"mean_charges_e": {"Tl": 0.91, "S": 4.03, "O": -1.4, "F": -0.73}, "mean_basin_volumes_Å3": {"Tl": 29.0, "S": 3.8, "O": 16.6, "F": 14.7}}, "structure": {"cell": {"a": 5.222, "b": 5.533, "c": 13.461}, "sites": [["Tl", "4c", 0.0462, 0.25, 0.133], ["S", "4c", 0.4187, 0.25, 0.8722], ["O", "4c", 0.164, 0.25, 0.9151], ["O", "8d", 0.0097, 0.5284, 0.3228], ["F", "4c", 0.1006, 0.25, 0.5311]], "relaxed_in": "r²SCAN", "starting_structure": "a calculated one from the Materials Project"}, "ground_state": {"method": "r²SCAN", "program": "our DFT code", "energy_above_hull_meV_per_atom": 0, "magnetic_order": "none"}, "run_times": {"this_property": ["Our DFT code, r²SCAN single point with Bader charges (24 atoms, 100 k-points): 13 s on 16 vCPUs (AMD EPYC)."]}}